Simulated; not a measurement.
{"formula": "Ge2PoO6", "space_group": "P-31m", "property": "spin–orbit splittings at the band edges", "method": {"name": "r²SCAN with spin–orbit coupling", "program": "dft", "known_error": "In our tests on 11 semiconductors with no atom heavier than tellurium, r²SCAN's split-off energies were typically 5% under the measured ones (in Carrier and Wei, arXiv:cond-mat/0403409), while its gaps are usually too narrow, and its spin splittings have had only one test against measurement (Sakano et al., arXiv:1205.3005)."}, "notes": ["The bands, and so the gap, were made self-consistent with spin–orbit coupling, with no atom moved.", "The crystal has an inversion, which with time reversal keeps every level twofold, so no band's spins are split.", "Coordinates of k are in the reciprocal axes of the conventional cell.", "The remaining notes are on the crystal's structure and ground state.", "Nearly all the compounds of Po from which the hull is built are copies of like elements' compounds, so a missing competing phase is likelier than usual.", "Without spin–orbit coupling, the gap in r²SCAN of a compound of Pb, Bi or Po can be far wider than the real one, as it is in PbTe and Bi₂Te₃.", "With spin–orbit coupling a gap in r²SCAN is usually too narrow, so it needn't be nearer the real one than the gap without."], "values": {"r²SCAN_gap_without_the_coupling_eV": 3.33, "r²SCAN_gap_with_the_coupling_eV": 1.96, "valence_top_at": "near k = (0.67, −0.33, 0.16)", "conduction_bottom_at": "A", "valence_spin_splitting_meV": 0, "valence_spin_splitting_coefficient_α_eV_Å": 0, "conduction_spin_splitting_meV": 0, "conduction_spin_splitting_coefficient_α_eV_Å": 0}, "structure": {"cell": {"a": 4.97, "c": 4.761}, "sites": [["Ge", "2c", "1/3", "2/3", 0], ["Po", "1b", 0, 0, 0.5], ["O", "6k", 0.3679, 0, 0.2179]], "relaxed_in": "r²SCAN", "starting_structure": "a guess, made by putting other elements into another crystal's structure, with its cell estimated from like compounds, by learned potentials and a fit to DFT's volumes"}, "ground_state": {"method": "r²SCAN", "program": "dft", "energy_above_hull_meV_per_atom": 0, "magnetic_order": "none"}, "notes_on_the_results": {"notes": ["Without the coupling, the conduction edge at A has three levels within 623 meV. With it, the second pair of levels there lies 2.09 eV higher than the first, and the third 2.85 eV higher. The closest fit to one threefold level has a split-off energy of 2.42 eV. That doesn't count as a value, since levels so far apart may be unrelated, and fit by chance.", "Without the coupling, the valence edge isn't a threefold level that lies clear of the other bands, so it gets no split-off energy."]}, "run_times": {"this_property": ["r²SCAN+SOC single point with band energies (9 atoms, 96 k-points, with a search for the band edges over many further k-points): 41 s on 16 vCPUs (Intel Xeon)."]}}